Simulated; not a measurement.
{"material": "amorphous SiO₂/largely crystalline HfO₂ with an oxide layer of 50% Ge and 50% Rb, at 3.6×10¹⁴ cations/cm²", "family": "thinner and thicker dipole layers between amorphous silica and largely crystalline hafnia", "design": {"dopant": "Rb", "codopant": "Ge", "share": 50, "cations": 4}, "added_cations_1e14_per_cm2": {"Ge": 1.81, "Rb": 1.81}, "method": "Learned potentials made this structure. NEP89 quenched the two films, and PET-MAD relaxed them, and then, with every mass set to 25 u, melted the middle of the stack at 5000 K, held it at 3200 K for 4.5 ps, cooled it to 1400 K in 9 ps and then to 100 K, and relaxed it. r²SCAN at 500 eV (PAW, Γ point, dipole correction) then relaxed it for up to 12 steps, towards 0.12 eV/Å. Atoms tagged 0 stayed where the potentials put them, and those tagged 2 moved as one body. The undoped stacks' and crystalline oxides' values were calculated beforehand in the DFT code, with the same PAW files. A threshold shift is the vacuum step of a blank, which is the same stack with a layer of HfO₂, less this stack's. The blank's layer has as many cations as this one. What HSE06 adds to the blank is taken from a blank with eight. No cell was tested for whether bonds still join the silica to the hafnia.", "check_against_measurements": "At this dose the method failed its check. With La, Al and Y, mean shifts from the blank were 0.165 V off, where predicting no shift gives 0.166, though the three came out in the measured order. From the stack with no layer, which wasn't the check's zero, they were 0.05 V off. The measured values were interpolated or scaled from other doses, and the other elements and quantities are unchecked at this one. No measured shift was compared for Ge. No measured shift was compared for Rb.", "limits": "There is no silicon channel, gate metal or fixed charge, and the layer was put at the interface by hand. The potentials have no explicit long-range electrostatics. PET-MAD's energies favour large dipoles more than r²SCAN's do, so it probably exaggerates differences between layers. The slab's free faces can set its gap. The melt's height is fixed by an assumed volume for each oxide, which the added thickness mostly repeats.", "note": "This is one small glass. Its step scatters from glass to glass by 0.6 to 1.2 V, depending on the layer, so only the mean of many is a prediction. A state's shares are as the DFT code divides it among the atoms, and another division would give other shares.", "zero_of_the_shifts": "The blank only adds HfO₂ to HfO₂, which should shift nothing, yet its vacuum step lies 0.21 ± 0.05 V from that of the stack with no layer, for an unknown cause. So the zero of these shifts is unsure by about that much, and those from the blank were mostly more negative than the measured ones.", "threshold_shift_of_all_cells_V": {"mean": -0.811, "standard_error": 0.086, "cells": 125, "mean_from_the_stack_with_no_layer": -0.596}, "r2SCAN": {"vacuum_step_hafnia_less_silica_eV": 1.609, "slab_gap_eV": 2.359, "highest_filled_state_shares": {"O": 0.95, "Si": 0.0, "Hf": 0.05, "Rb": 0.0, "Ge": 0.0}, "lowest_empty_state_shares": {"O": 0.58, "Si": 0.39, "Hf": 0.0, "Rb": 0.03, "Ge": 0.0}, "threshold_shift_V": -3.205, "largest_force_left_eV_per_angstrom": 0.118, "dopants": {"Ge": {"effective_coordination_number": 4.66, "oxygen_bond_angstrom": 1.82, "share_of_its_oxygens_on_Si": 0.22, "share_of_its_oxygens_on_Hf": 0.67}, "Rb": {"effective_coordination_number": 6.02, "oxygen_bond_angstrom": 2.971, "share_of_its_oxygens_on_Si": 0.67, "share_of_its_oxygens_on_Hf": 0.25}}, "Si_O_Si_bridges": 44, "oxygens_on_one_Si": 8, "O_O_bonds": 0}, "structure_from_the_learned_potentials": {"cell_angstrom": [10.5, 10.5, 28.0], "elements": "O O Si O O O O O O Si Si O Si Si Si O O O Si O O O Si O O O Si Si O O Si O O O Si O Si O O Si O O O O O Si O Si O Si Si O O Si Si Si O O O O O Si O O O O Si Si O O O O Hf O O Hf Hf O O Hf O O O Hf O O O O O O O O O Hf O O O Hf Hf O O Hf O Hf O O Hf O Hf O Hf O O O Hf O Hf Hf O O O O O Hf Hf O Hf Hf Hf Hf O O O O O O Hf O O O O Hf O O O O O Rb Ge O Rb O Ge", "tags": "011110111000001011111011111000010110111000100010011000110110111011010101211221211111222112112222112221111222212121111222221121121111112211222222111111111", "positions_angstrom": [[4.499, 5.243, 8.186], [1.636, 2.954, 10.2], [5.183, 4.061, 12.239], [6.392, 7.799, 12.171], [1.994, 7.954, 11.645], [5.368, 9.921, 8.016], [6.558, 4.588, 12.828], [8.753, 0.415, 10.366], [10.239, 4.608, 10.94], [0.792, 3.009, 8.837], [7.914, 2.068, 6.562], [8.447, 5.785, 8.696], [2.76, 0.124, 5.822], [0.438, 2.083, 6.052], [9.352, 5.756, 10.168], [2.792, 8.955, 5.408], [10.282, 7.319, 12.874], [7.966, 8.562, 10.271], [0.438, 7.797, 11.48], [8.168, 6.128, 11.19], [10.435, 9.278, 11.041], [0.823, 3.657, 5.667], [3.4, 8.321, 10.979], [5.896, 0.996, 9.99], [8.534, 9.382, 12.792], [7.593, 2.357, 11.337], [0.692, 3.39, 11.511], [3.788, 9.513, 8.209], [1.086, 4.467, 8.118], [6.609, 2.054, 5.557], [2.963, 7.455, 6.239], [3.738, 6.89, 10.29], [4.731, 3.863, 5.932], [5.139, 2.429, 12.094], [4.812, 5.848, 9.693], [4.02, 1.155, 5.403], [2.759, 3.577, 13.939], [10.466, 6.947, 10.13], [4.205, 8.946, 12.226], [8.201, 5.135, 7.238], [9.337, 1.757, 5.809], [6.716, 5.608, 6.67], [10.16, 2.159, 11.824], [8.079, 3.522, 7.266], [2.84, 0.066, 7.441], [6.01, 0.874, 8.432], [6.145, 6.785, 9.642], [5.057, 2.26, 6.09], [9.622, 5.495, 6.468], [9.02, 1.975, 10.684], [6.228, 1.429, 11.513], [3.342, 8.028, 7.716], [1.396, 0.926, 5.362], [5.08, 5.308, 6.657], [3.762, 1.395, 15.693], [7.098, 7.29, 10.838], [7.493, 1.018, 7.753], [3.223, 2.001, 14.289], [3.896, 4.408, 13.146], [1.676, 6.366, 6.256], [4.963, 4.62, 10.705], [5.683, 9.089, 12.912], [9.688, 2.692, 9.364], [4.261, 6.503, 5.859], [3.402, 9.459, 9.79], [9.376, 9.027, 15.26], [0.707, 5.04, 6.606], [8.851, 9.552, 11.226], [0.707, 1.94, 7.634], [1.54, 3.547, 12.82], [5.08, 1.998, 7.702], [6.256, 0.055, 12.368], [9.072, 4.815, 21.099], [5.472, 2.366, 18.81], [8.879, 7.711, 18.189], [3.821, 2.228, 22.205], [7.321, 2.229, 22.207], [7.289, 2.566, 17.105], [5.57, 6.177, 22.58], [1.99, 9.13, 17.374], [2.117, 10.304, 19.005], [5.906, 7.598, 17.881], [0.433, 7.937, 17.009], [7.318, 4.872, 14.664], [0.317, 8.951, 20.823], [9.073, 3.372, 22.629], [3.82, 8.95, 20.82], [3.812, 5.173, 17.238], [7.951, 6.768, 14.407], [3.824, 6.229, 20.621], [9.069, 2.341, 18.754], [0.262, 5.138, 17.02], [7.315, 8.949, 20.822], [9.065, 10.063, 21.106], [7.318, 6.23, 20.621], [9.066, 0.929, 22.579], [1.893, 5.073, 18.992], [0.272, 1.286, 18.53], [5.568, 10.067, 21.11], [7.325, 3.7, 20.813], [2.07, 3.37, 22.623], [1.98, 3.941, 17.258], [2.103, 2.381, 18.729], [5.607, 3.846, 17.296], [8.817, 3.739, 15.154], [0.321, 6.231, 20.62], [5.573, 4.817, 21.098], [5.569, 0.932, 22.586], [0.317, 7.474, 22.21], [7.403, 5.191, 16.931], [3.819, 7.475, 22.209], [7.605, 9.94, 17.0], [9.064, 8.618, 22.634], [5.659, 5.209, 18.983], [9.105, 3.756, 17.181], [2.198, 7.578, 18.726], [7.391, 6.393, 18.528], [0.319, 2.227, 22.203], [2.068, 6.175, 22.576], [3.823, 3.699, 20.811], [2.069, 0.928, 22.576], [0.316, 0.98, 20.62], [5.675, 4.072, 15.356], [7.329, 1.074, 18.461], [7.315, 7.474, 22.21], [9.086, 5.142, 18.97], [0.366, 6.466, 18.476], [2.068, 10.062, 21.104], [5.669, 9.27, 16.517], [4.024, 6.704, 18.39], [3.802, 8.365, 16.868], [9.068, 10.338, 19.025], [0.143, 10.363, 17.068], [2.754, 0.428, 16.54], [3.826, 0.98, 20.622], [2.068, 8.618, 22.632], [3.808, 1.266, 18.556], [0.335, 2.621, 16.945], [7.316, 0.98, 20.623], [0.321, 3.7, 20.809], [5.566, 8.621, 22.638], [2.072, 4.814, 21.098], [9.069, 6.177, 22.578], [5.571, 3.374, 22.624], [5.782, 8.888, 14.5], [2.179, 4.192, 15.258], [5.152, 0.608, 15.822], [9.778, 9.373, 8.103], [9.317, 9.106, 17.1], [5.449, 10.317, 18.648], [10.152, 1.284, 14.57], [3.846, 2.615, 16.821], [8.998, 8.018, 13.925]]}, "structure_after_r2SCAN": {"cell_angstrom": [10.5, 10.5, 28.0], "elements": "O O Si O O O O O O Si Si O Si Si Si O O O Si O O O Si O O O Si Si O O Si O O O Si O Si O O Si O O O O O Si O Si O Si Si O O Si Si Si O O O O O Si O O O O Si Si O O O O Hf O O Hf Hf O O Hf O O O Hf O O O O O O O O O Hf O O O Hf Hf O O Hf O Hf O O Hf O Hf O Hf O O O Hf O Hf Hf O O O O O Hf Hf O Hf Hf Hf Hf O O O O O O Hf O O O O Hf O O O O O Rb Ge O Rb O Ge", "tags": "011110111000001011111011111000010110111000100010011000110110111011010101211221211111222112112222112221111222212121111222221121121111112211222222111111111", "positions_angstrom": [[4.499, 5.243, 8.186], [1.625, 3.014, 10.197], [5.242, 4.276, 12.139], [6.35, 8.07, 12.014], [1.982, 7.997, 11.582], [5.368, 9.921, 8.016], [6.616, 4.851, 12.668], [8.811, 0.573, 10.169], [10.136, 4.693, 10.892], [0.792, 3.009, 8.837], [7.914, 2.068, 6.562], [8.447, 5.785, 8.696], [2.76, 0.124, 5.822], [0.438, 2.083, 6.052], [9.312, 5.876, 10.156], [2.792, 8.955, 5.408], [10.249, 7.632, 12.829], [7.985, 8.738, 10.106], [0.426, 7.939, 11.411], [8.15, 6.367, 11.138], [10.476, 9.395, 10.83], [0.823, 3.657, 5.667], [3.406, 8.382, 10.989], [5.87, 1.094, 9.974], [8.567, 9.703, 12.591], [7.606, 2.457, 11.274], [0.657, 3.54, 11.459], [3.788, 9.513, 8.209], [1.086, 4.467, 8.118], [6.609, 2.054, 5.557], [2.963, 7.455, 6.239], [3.799, 6.957, 10.305], [4.731, 3.863, 5.932], [5.176, 2.642, 12.078], [4.87, 5.956, 9.638], [4.02, 1.155, 5.403], [2.746, 4.055, 13.762], [10.468, 7.023, 10.09], [4.139, 9.087, 12.23], [8.201, 5.135, 7.238], [9.337, 1.757, 5.809], [6.716, 5.608, 6.67], [10.172, 2.272, 11.762], [8.079, 3.522, 7.266], [2.84, 0.066, 7.441], [6.01, 0.874, 8.432], [6.158, 6.956, 9.515], [5.057, 2.26, 6.09], [9.622, 5.495, 6.468], [9.028, 2.097, 10.622], [6.207, 1.596, 11.484], [3.342, 8.028, 7.716], [1.396, 0.926, 5.362], [5.08, 5.308, 6.657], [3.81, 1.943, 15.494], [7.088, 7.513, 10.726], [7.493, 1.018, 7.753], [3.175, 2.5, 14.117], [3.884, 4.766, 12.856], [1.676, 6.366, 6.256], [5.129, 4.692, 10.555], [5.634, 9.292, 12.868], [9.689, 2.809, 9.302], [4.261, 6.503, 5.859], [3.394, 9.495, 9.772], [9.299, 9.556, 15.128], [0.707, 5.04, 6.606], [8.901, 9.728, 11.036], [0.707, 1.94, 7.634], [1.472, 3.92, 12.721], [5.08, 1.998, 7.702], [6.191, 0.248, 12.342], [9.068, 5.482, 20.87], [5.482, 2.997, 18.589], [8.841, 8.323, 17.98], [3.816, 2.895, 21.976], [7.316, 2.896, 21.978], [7.292, 3.179, 16.863], [5.565, 6.844, 22.351], [1.987, 9.737, 17.191], [2.085, 10.98, 18.785], [5.884, 8.222, 17.735], [0.418, 8.578, 16.838], [7.3, 5.367, 14.489], [0.312, 9.619, 20.594], [9.069, 4.04, 22.4], [3.816, 9.618, 20.592], [3.816, 5.788, 16.996], [7.883, 7.259, 14.208], [3.82, 6.896, 20.392], [9.073, 2.955, 18.518], [0.275, 5.775, 16.798], [7.31, 9.617, 20.593], [9.061, 10.731, 20.878], [7.314, 6.898, 20.392], [9.062, 1.596, 22.35], [1.94, 5.757, 18.742], [0.309, 1.928, 18.295], [5.564, 10.734, 20.881], [7.32, 4.368, 20.584], [2.065, 4.037, 22.394], [1.988, 4.591, 17.017], [2.118, 3.06, 18.486], [5.593, 4.462, 17.084], [8.847, 4.322, 14.961], [0.316, 6.899, 20.391], [5.569, 5.484, 20.869], [5.565, 1.599, 22.357], [0.313, 8.141, 21.981], [7.377, 5.786, 16.698], [3.814, 8.142, 21.98], [7.582, 10.594, 16.798], [9.06, 9.286, 22.405], [5.64, 5.834, 18.757], [9.124, 4.385, 16.989], [2.177, 8.241, 18.564], [7.372, 7.0, 18.311], [0.314, 2.895, 21.974], [2.064, 6.842, 22.347], [3.818, 4.366, 20.582], [2.064, 1.596, 22.348], [0.312, 1.647, 20.391], [5.617, 4.625, 15.132], [7.313, 1.733, 18.229], [7.311, 8.142, 21.982], [9.082, 5.776, 18.732], [0.352, 7.107, 18.262], [2.064, 10.73, 20.876], [5.636, 9.845, 16.39], [3.976, 7.3, 18.195], [3.775, 8.928, 16.685], [9.095, 10.933, 18.747], [0.158, 11.008, 16.824], [2.828, 1.018, 16.408], [3.822, 1.647, 20.393], [2.064, 9.285, 22.403], [3.788, 1.904, 18.345], [0.344, 3.253, 16.713], [7.312, 1.648, 20.394], [0.316, 4.368, 20.58], [5.561, 9.289, 22.41], [2.068, 5.482, 20.869], [9.065, 6.844, 22.349], [5.567, 4.042, 22.395], [5.766, 9.156, 14.442], [2.22, 4.813, 15.02], [5.18, 1.126, 15.482], [10.006, 9.316, 8.013], [9.283, 9.792, 17.002], [5.411, 10.952, 18.367], [9.836, 1.794, 14.492], [3.895, 3.192, 16.582], [9.012, 8.464, 13.853]]}, "run_times": ["melt and quench of 2 cells with the learned potential PET-MAD, 64 runs (153 atoms): 1,929 to 5,661 s each on 4 vCPUs (AMD EPYC, Intel Xeon).", "r²SCAN relaxation, 128 runs (153 atoms): 96 to 841 s each on 16 vCPUs (AMD EPYC, Intel Xeon).", "HSE06 single point, 4 runs (153 atoms): 446 to 728 s each on 16 vCPUs (AMD EPYC, Intel Xeon)."]}